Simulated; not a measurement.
{"formula": "CeSiO4", "space_group": "I4_1/amd", "property": "refractive index and optical absorption", "method": {"name": "r²SCAN by independent particles, moved to HSE06's gap, without excitons, local fields, phonons or spin–orbit coupling", "program": "dft", "known_error": "In our tests on 54 crystals with direct gaps over 1.2 eV, it missed the refractive index measured below the gap by 3% on average, while Abbe numbers were about a quarter too high, and absorption near the edge was often only half the measured."}, "notes": ["r²SCAN misplaces the f levels of Ce, so the transitions from or to them are unreliable.", "The onsets share the error of HSE06's gap. In our three tests on gaps that end in an empty f level, HSE06 without spin–orbit coupling lay 0 to 1.1 eV above the measured optical gap.", "Coordinates of k are in the reciprocal axes of the conventional cell.", "The remaining notes are on the crystal's structure and ground state.", "The gap in r²SCAN is typically 20 to 30% too narrow, by our tests."], "caution": "Some of these results are doubtful; see the notes after them.", "values": {"refractive_index_at_long_wavelengths": 2.09, "electronic_permittivity": 4.36, "refractive_index_at_589_nm": 2.22, "refractive_index_at_589_nm_by_polarisation": {"across c": 2.2, "along c": 2.25}, "birefringence_at_long_wavelengths": 0.054, "birefringence_at_589_nm": 0.049, "abbe_number": 9.1, "onset_of_direct_absorption_at_1_per_μm_eV": 3.23, "onset_above_band_gap_eV": 0.04, "onset_of_direct_absorption_at_10_per_μm_eV": 3.29, "direct_absorption_at_589_nm_per_μm": 0, "efficiency_of_an_ideal_solar_cell_0.5_μm_thick_by_direct_absorption_percent": 2.6}, "structure": {"origin_choice": 2, "cell": {"a": 6.996, "c": 6.234}, "sites": [["Ce", "4a", 0, 0.75, 0.125], ["Si", "4b", 0, 0.25, 0.375], ["O", "16h", 0, 0.0712, 0.2066]], "relaxed_in": "r²SCAN", "starting_structure": "a measured one from the Crystallography Open Database"}, "ground_state": {"method": "r²SCAN", "program": "dft", "energy_above_hull_meV_per_atom": 22, "magnetic_order": "none"}, "notes_on_the_results": {"notes": ["Every transition is moved up by 1.37 eV, which makes the least direct gap 3.23 eV, as in HSE06. The band gap in HSE06 is 3.19 eV, and without phonons nothing is absorbed between the two.", "The transition across r²SCAN's least direct gap, at a point near k = (0, 0, 0.2), is weak: its Kane energy 2|p|²/m is 0.05 eV, as a mean over polarisations (0.00 across c and 0.14 along c). That is summed over the 2 transitions within about 0.03 eV of the lowest. No transition at that point up to 3.0 eV higher has a mean Kane energy of 1 eV. But absorption is strong just above that gap, so the transition across the least direct gap doesn't describe the edge.", "Up to 10 eV, the mean ε₂, smoothed, has peaks of 5.8 at 3.6 eV, 5.2 at 4.3 eV and 0.67 at 7.2 eV.", "Sunlight (AM1.5G) offers 1.1 mA/cm² above the band gap of 3.19 eV, of which a film 500 nm thick on a mirror, with no reflection at its front, absorbs 1.0. With only the radiative loss of a perfect absorber with that gap, a film's efficiency would be 2.6%.", "Spin–orbit coupling, which is left out, narrows the least direct gap by 0.08 eV, and may move the onsets by as much."]}, "run_times": {"this_property": ["HSE06 single point with band energies (12 atoms, 4×4×4 k-mesh, bands at 3 k-points): 36 s on 16 vCPUs (AMD EPYC).", "r²SCAN single point with independent-particle optics, 2 runs (12 atoms, 5×5×5 k-mesh): 11 s (1 k-point for the optics, 42 empty bands) and 56 s (59 empty bands) on 4 vCPUs (AMD EPYC).", "Together these used 14 vCPU-minutes."]}}